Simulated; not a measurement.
{"formula": "Mg2Ir2B", "space_group": "Immm", "property": "relaxed structure and formation energy", "method": {"name": "r²SCAN", "program": "our DFT code", "known_error": "On alloys and other crystals with few anions or none in our tests, it missed measured formation enthalpies by 0.05 eV per atom and volumes by 1.5% on average. Its competing phases and elements may have used one too. Put on one zero, their energies agreed within 0.13 meV per atom in nine of ten, but about one magnetic run in fifty ended in another state."}, "notes": ["A learned potential took the relaxation's first steps, and DFT finished it. No distortion of lower symmetry was looked for, except any that an order of spins or orbitals brings, so the crystal may be unstable against one.", "The values with spin–orbit coupling rest on a further run, with no atom moved. All the others leave it out. In our tests on six compounds, our DFT code and VASP differed by 0.01 eV per atom on average in the coupling's effect on the formation energy.", "The hull is built from a list of measured and predicted phases of these elements, in the same method. Most of those were relaxed by a learned potential and then loosely by DFT, which in a few left the potential's cell as it was.", "In our tests the cohesive energies of 22 transition metals missed by 0.4 eV per atom on average, and a compound carries its elements' errors in proportion.", "The states at the Fermi level are averaged over about 0.1 eV.", "The formation energy is relative to hcp Mg, fcc Ir and α-rhombohedral B."], "values": {"formation_energy_eV_per_atom": -0.569, "energy_above_hull_meV_per_atom": 0, "cohesive_energy_eV_per_atom": 5.34, "band_gap_eV": 0.0, "states_at_fermi_level_per_eV_per_atom": 0.22, "unenhanced_sommerfeld_coefficient_mJ_per_K2_per_mol_of_atoms": 0.51, "density_g_per_cm3": 10.2, "volume_Å3_per_atom": 14.45, "magnetic_order": "none", "formation_energy_with_spin_orbit_eV_per_atom": -0.55, "band_gap_with_spin_orbit_eV": 0.0, "states_at_fermi_level_with_spin_orbit_per_eV_per_atom": 0.23, "dimensions_of_bonding": 3, "is_polar": false, "nearest_neighbours_Å": {"Ir–B": 2.07, "Mg–Ir": 2.76}, "neighbours": {"Mg": "6 Ir (4 at 2.76 and 2 at 2.79 Å), 2 B at 2.85 Å and 6 Mg (2 at 3.03 and 4 at 3.25 Å) [2 more B at 3.35 Å]", "Ir": "2 B at 2.07 Å (94° apart), 6 Mg (4 at 2.76 and 2 at 2.79 Å) and 4 Ir (1 at 2.80, 1 at 2.82 and 2 at 3.03 Å)", "B": "4 Ir at 2.07 Å and 4 Mg at 2.85 Å [BIr₄ square, angles 86 to 94°]"}, "lowest_mixture_of_other_formulas": [{"formula": "Mg5Ir8B4", "space_group": "Cmmm", "share_of_atoms": 0.544, "formation_energy_eV_per_atom": -0.523, "structure_is_by_analogy": true}, {"formula": "Mg8Ir4B", "space_group": "Fd-3m", "share_of_atoms": 0.312, "formation_energy_eV_per_atom": -0.419, "structure_is_by_analogy": true}, {"formula": "MgIrB", "space_group": "P6_222", "share_of_atoms": 0.144, "formation_energy_eV_per_atom": -0.501, "structure_is_from": "the Materials Project"}], "energy_above_that_mixture_meV_per_atom": -81}, "structure": {"cell": {"a": 3.031, "b": 5.624, "c": 8.479}, "sites": [["Mg", "4i", 0, 0, 0.2843], ["Ir", "4g", 0, 0.2511, 0], ["B", "2b", 0, 0.5, 0.5]], "relaxed_in": "r²SCAN", "before_relaxation": {"source": "a guess, made by putting other elements into another crystal's structure, and relaxing or resizing it with learned potentials", "space_group": "Immm", "cell": {"a": 3.002, "b": 5.616, "c": 8.476}, "sites": [["Mg", "4i", 0, 0, 0.2795], ["Ir", "4g", 0, 0.2542, 0], ["B", "2b", 0, 0.5, 0.5]]}}, "notes_on_the_results": {"notes": ["Another structure of this formula, one from OQMD in space group Pbam, lies 44 meV per atom above the crystal.", "The relaxed crystal is itself among the listed phases, one built by analogy with a form of Mg₂Ir₂Ge.", "No lower state came from starting with parallel spins."]}, "run_times": {"relaxation_and_ground_state": ["The learned potential PET-MAD, first guess at the structure, which DFT may not use (5 atoms): 14 s on 4 vCPUs (AMD EPYC).", "Our DFT code, r²SCAN single point, 5 runs (5 atoms): from 6 s (480 k-points, light settings) to 12 s (1,296 k-points) on 4 vCPUs (AMD EPYC), summing to 48 s.", "Our DFT code, r²SCAN relaxation (5 atoms, 576 k-points, 6 steps): 14 s on 4 vCPUs (AMD EPYC).", "Our DFT code, r²SCAN relaxation (5 atoms, 1,296 k-points, 5 steps): 10 s on 16 vCPUs (AMD EPYC).", "Our DFT code, r²SCAN single point with band energies (5 atoms, 675 k-points, bands at 476 k-points): 21 s on 4 vCPUs (AMD EPYC).", "Our DFT code, r²SCAN single point with density of states (5 atoms, 375 k-points, 3,000-point k-mesh for the density of states): 11 s on 4 vCPUs (AMD EPYC).", "Our DFT code, r²SCAN+SOC single point with density of states (5 atoms, 375 k-points, 3,000-point k-mesh for the density of states): 15 s on 16 vCPUs (AMD EPYC).", "Together these used 14 vCPU-minutes."]}}